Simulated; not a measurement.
{"formula": "GeNbTe4", "space_group": "Cmc2_1", "property": "orbital make-up of the electronic states", "method": {"name": "r²SCAN+rVV10, with Löwdin's projections of the states", "program": "our DFT code", "known_error": "In our tests on 61 crystals, our DFT code and VASP agreed within 0.05 eV on a centre and 1 point on a share nine times in ten, but another choice of orbitals often changes a share by 10 to 60% of itself, and typically moves a centre by 0.1 eV, or by 0.3 for an early metal's d and 0.7 for a metal's p."}, "notes": ["Our DFT code projects the states on free atoms' orbitals, made orthogonal by Löwdin's method, and our own script averages over energy, so counts and shares are approximate.", "A shell's centre is the mean energy of the middle 80% of its filled states, over all its element's atoms, and its marks are the means around their 10% and 90% points. Its count includes its share of the bonds, so a formally empty shell has one too.", "Energies are from the Fermi level, and states are counted down to −17 eV. A shell may have gaps between its marks, so its centre is a mean and needn't be a level. Weight in a distant band can pull a mark far out, and the centre too.", "Densities of states are of both spins, and are converged to about 5%, except beside narrow peaks and in dips. Those at the Fermi level are averaged over about 0.1 eV, so beside a steep edge they take in its tail.", "The rest of the states lies in shells that aren't named, such as most elements' outer s, or in no orbital, as between the atoms. Most metals' empty p shells aren't projected on, so their neighbours' counts and shares take in part of that weight.", "These states are calculated without spin–orbit coupling, which would split Te 5p."], "caution": "The crystal's structure or ground state is in some doubt; see the notes after the results.", "values": {"filled_shells": {"Ge 4s": {"electrons_per_atom": 1.6, "centre_eV": -8.71, "lower_mark_eV": -13.0, "upper_mark_eV": -3.3}, "Ge 4p": {"electrons_per_atom": 2.5, "centre_eV": null, "lower_mark_eV": null, "upper_mark_eV": -1.6}, "Nb 4d": {"electrons_per_atom": 4.3, "centre_eV": -2.93, "lower_mark_eV": null, "upper_mark_eV": -1.0}, "Te 5s": {"electrons_per_atom": 1.8, "centre_eV": -11.57, "lower_mark_eV": -13.1, "upper_mark_eV": -6.7}, "Te 5p": {"electrons_per_atom": 4.1, "centre_eV": -3.27, "lower_mark_eV": -6.0, "upper_mark_eV": -1.2}}, "states_at_the_fermi_level_per_eV_per_atom": 0.51, "mean_states_per_eV_per_atom_in_ranges_from_the_fermi_level": {"−1.5 to 0 eV": 0.36, "−0.3 to 0 eV": 0.5, "0 to 0.3 eV": 0.41, "0 to 1.5 eV": 0.53}, "shares_at_the_fermi_level_percent": {"Te 5p": 59, "Nb 4d": 26, "Ge 4p": 6, "Te 5s": 3, "Ge 4s": 2, "the rest": 4}, "states_at_the_fermi_level_per_eV_per_atom_of_its_element": {"Ge 4s": 0.067, "Ge 4p": 0.18, "Nb 4d": 0.8, "Te 5s": 0.022, "Te 5p": 0.46}}, "structure": {"cell": {"a": 3.833, "b": 16.19, "c": 10.888}, "sites": [["Ge", "4a", 0, 0.2322, 0], ["Nb", "4a", 0, 0.3504, 0.1838], ["Te", "4a", 0, 0.0238, 0.7353], ["Te", "4a", 0, 0.1121, 0.4961], ["Te", "4a", 0, 0.2745, 0.7614], ["Te", "4a", 0, 0.3802, 0.4574]], "relaxed_in": "r²SCAN+rVV10", "starting_structure": "a calculated one from the Alexandria database"}, "ground_state": {"method": "r²SCAN+rVV10", "program": "our DFT code", "energy_above_hull_meV_per_atom": 57, "magnetic_order": "none"}, "notes_on_the_results": {"notes": ["Part of Ge 4p lies far down, among the s bands, which pull its lower mark down to −11.8 eV, and can pull its centre too, which comes out at −4.58 eV, so neither is given as a value.", "Part of Nb 4d lies far down, among the s bands, which pull its lower mark down to −7.6 eV, so that isn't given as a value.", "Within 1.5 eV of the Fermi level the density of states, per eV and atom and averaged over about 0.1 eV, is highest (0.82) at +0.65 eV. It stays above half of that from +0.53 to +1.23 eV. Within 1.5 eV of the Fermi level it is lowest (0.094) at −0.50 eV.", "The remaining notes are on the crystal's structure and ground state.", "Started from a learned potential's guess instead, DFT relaxes the crystal into another form, with space group Cmc2_1 and 28.74 Å³ per atom, which is 5 meV per atom lower."]}, "run_times": {"this_property": ["Our DFT code, r²SCAN+rVV10 single point with density of states (12 atoms, 400 k-points, 1,944-point k-mesh for the density of states): 1.9 min on 16 vCPUs (AMD EPYC)."]}}